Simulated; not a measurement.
{"formula": "Ni2PtGe4", "space_group": "R-3m", "property": "orbital make-up of the electronic states", "method": {"name": "r²SCAN, with Löwdin's projections of the states", "program": "our DFT code", "known_error": "In our tests on 61 crystals, our DFT code and VASP agreed within 0.05 eV on a centre and 1 point on a share nine times in ten, but another choice of orbitals often changes a share by 10 to 60% of itself, and typically moves a centre by 0.1 eV, or by 0.3 for an early metal's d and 0.7 for a metal's p."}, "notes": ["Our DFT code projects the states on free atoms' orbitals, made orthogonal by Löwdin's method, and our own script averages over energy, so counts and shares are approximate.", "A shell's centre is the mean energy of the middle 80% of its filled states, over all its element's atoms, and its marks are the means around their 10% and 90% points. Its count includes its share of the bonds, so a formally empty shell has one too.", "Energies are from the Fermi level, and states are counted down to −12 eV, or −17 for Ge 4s and Ge 4p. A shell may have gaps between its marks, so its centre is a mean and needn't be a level. Weight in a distant band can pull a mark far out, and the centre too.", "Densities of states are of both spins, and are converged to about 5%, except beside narrow peaks and in dips. Those at the Fermi level are averaged over about 0.1 eV, so beside a steep edge they take in its tail.", "The rest of the states lies in shells that aren't named, such as most elements' outer s, or in no orbital, as between the atoms. Most metals' empty p shells aren't projected on, so their neighbours' counts and shares take in part of that weight.", "These states are calculated without spin–orbit coupling, which would split Pt 5d."], "structure": {"cell": {"a": 3.816, "c": 25.404}, "sites": [["Ni", "6c", 0, 0, 0.1011], ["Pt", "3a", 0, 0, 0], ["Ge", "6c", 0, 0, 0.1972], ["Ge", "6c", 0, 0, 0.3868]], "relaxed_in": "r²SCAN", "starting_structure": "a calculated one from the Alexandria database"}, "values": {"filled_shells": {"Ni 3d": {"electrons_per_atom": 8.9, "centre_eV": -2.55, "lower_mark_eV": -4.3, "upper_mark_eV": -1.3}, "Pt 5d": {"electrons_per_atom": 8.9, "centre_eV": -4.05, "lower_mark_eV": -6.1, "upper_mark_eV": -2.0}, "Ge 4s": {"electrons_per_atom": 1.5, "centre_eV": -8.99, "lower_mark_eV": -11.8, "upper_mark_eV": -3.2}, "Ge 4p": {"electrons_per_atom": 2.7, "centre_eV": -4.21, "lower_mark_eV": -8.9, "upper_mark_eV": -1.1}}, "states_at_the_fermi_level_per_eV_per_atom": 0.31, "mean_states_per_eV_per_atom_in_ranges_from_the_fermi_level": {"−1.5 to 0 eV": 0.43, "−0.3 to 0 eV": 0.32, "0 to 0.3 eV": 0.32, "0 to 1.5 eV": 0.35}, "shares_at_the_fermi_level_percent": {"Ge 4p": 44, "Ni 3d": 29, "Ge 4s": 11, "Pt 5d": 10, "the rest": 6}, "states_at_the_fermi_level_per_eV_per_atom_of_its_element": {"Ni 3d": 0.31, "Pt 5d": 0.21, "Ge 4s": 0.062, "Ge 4p": 0.24}}, "ground_state": {"method": "r²SCAN", "program": "our DFT code", "energy_above_hull_meV_per_atom": 27, "magnetic_order": "none"}, "notes_on_the_results": {"notes": ["Within 1.5 eV of the Fermi level the density of states, per eV and atom and averaged over about 0.1 eV, is highest (0.67) at the lower end of that range. Within 1.5 eV of the Fermi level it is lowest (0.31) at the Fermi level."]}, "run_times": {"this_property": ["Our DFT code, r²SCAN single point with density of states (7 atoms, 11×11×11 k-mesh, 20×20×20 k-mesh for the density of states): 23 s on 16 vCPUs (AMD EPYC)."]}}